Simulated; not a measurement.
{"formula": "BiSbTe3", "space_group": "P2_1/m", "property": "Raman spectrum", "method": {"name": "harmonic modes at Γ, from force constants by displacements in r²SCAN+rVV10, and Born charges and Raman tensors by perturbation theory in r²SCAN, with Placzek's formula for a powder's areas at 532 nm and 300 K, off resonance", "program": "The DFT code, with our own scripts for the modes, their symmetries and their areas", "known_error": "In our tests on 40 insulators, half of 110 measured Raman lines were met within 1.4%, and nine in ten within 7%; the line of largest area was the one that is measured strongest in 8 of 10 crystals (whose spectra we took from memory), and no efficiency was set against a measured one."}, "notes": ["Strongest means of largest area. Widths aren't calculated, and a narrow line may stand taller.", "Only a few kinds of bond are examined in naming a mode's motion, so it may also stretch others.", "The vibrations are calculated without spin–orbit coupling, which can shift them with such heavy atoms.", "The remaining notes are on the crystal's structure and ground state.", "The ground state's two gaps alone don't show whether spin–orbit coupling has inverted the bands.", "Without spin–orbit coupling, the gap in r²SCAN+rVV10 of a compound of Pb, Bi or Po can be far wider than the real one, as it is in PbTe and Bi₂Te₃.", "With spin–orbit coupling a gap in r²SCAN+rVV10 is usually too narrow, unless the bands are inverted, so it needn't be nearer the real one than the gap without."], "caution": "Some of these results are doubtful; see the notes after them.", "values": {"lines_allowed_by_symmetry": 15, "strongest_line_cm-1": 93, "strongest_line_percent_of_area": 20, "strongest_line_efficiency_1e-9_per_cm_per_sr": 84000, "total_efficiency_1e-9_per_cm_per_sr": 420000, "lines": [{"frequency_cm-1": 29, "symmetry": "Ag", "area_percent_of_strongest": null, "kinetic_energy_and_motion": "Bi 51%, Te 41%"}, {"frequency_cm-1": 39, "symmetry": "Bg", "area_percent_of_strongest": null, "kinetic_energy_and_motion": "Bi 58%, Te 30%"}, {"frequency_cm-1": 56, "symmetry": "Ag", "area_percent_of_strongest": 55, "kinetic_energy_and_motion": "Te 50%, Sb 37%"}, {"frequency_cm-1": 58, "symmetry": "Bg", "area_percent_of_strongest": 30, "kinetic_energy_and_motion": "Sb 46%, Te 37%, Bi 17%"}, {"frequency_cm-1": 63, "symmetry": "Ag", "area_percent_of_strongest": 27, "kinetic_energy_and_motion": "Te 54%, Bi 33%"}, {"frequency_cm-1": 69, "symmetry": "Bg", "area_percent_of_strongest": 59, "kinetic_energy_and_motion": "Te 67%, Sb 24%; stretches Sb–Te and Bi–Te"}, {"frequency_cm-1": 74, "symmetry": "Ag", "area_percent_of_strongest": 28, "kinetic_energy_and_motion": "Te 47%, Sb 36%, Bi 17%; stretches Sb–Te"}, {"frequency_cm-1": 87, "symmetry": "Ag", "area_percent_of_strongest": 74, "kinetic_energy_and_motion": "Te 70%, Bi 22%; stretches Bi–Te"}, {"frequency_cm-1": 93, "symmetry": "Ag", "area_percent_of_strongest": 100, "kinetic_energy_and_motion": "Te 78%; stretches Sb–Te"}, {"frequency_cm-1": 97, "symmetry": "Bg", "area_percent_of_strongest": 25, "kinetic_energy_and_motion": "Te 71%, Bi 16%; stretches Bi–Te and Sb–Te"}, {"frequency_cm-1": 103, "symmetry": "Bg", "area_percent_of_strongest": 4, "kinetic_energy_and_motion": "Te 96%"}, {"frequency_cm-1": 107, "symmetry": "Ag", "area_percent_of_strongest": 34, "kinetic_energy_and_motion": "Te 84%; stretches Sb–Te and Bi–Te"}, {"frequency_cm-1": 118, "symmetry": "Ag", "area_percent_of_strongest": 18, "kinetic_energy_and_motion": "Te 93%; stretches Bi–Te and Sb–Te"}, {"frequency_cm-1": 137, "symmetry": "Ag", "area_percent_of_strongest": 7, "kinetic_energy_and_motion": "Te 55%, Bi 41%; stretches Bi–Te"}, {"frequency_cm-1": 150, "symmetry": "Ag", "area_percent_of_strongest": 36, "kinetic_energy_and_motion": "Sb 66%, Te 27%; stretches Sb–Te"}], "optical_modes_by_where_symmetry_allows_them": {"Raman": "10Ag + 5Bg", "infrared": "4Au + 8Bu"}, "mean_electronic_permittivity": 22.08}, "structure": {"cell": {"a": 7.435, "b": 4.305, "c": 11.295, "beta": 100.95}, "sites": [["Bi", "2e", 0.1388, 0.25, 0.1425], ["Sb", "2e", 0.2649, 0.25, 0.5002], ["Te", "2e", 0.5365, 0.25, 0.3373], ["Te", "2e", 0.7418, 0.25, 0.0193], ["Te", "2e", 0.9635, 0.25, 0.6655]], "relaxed_in": "r²SCAN+rVV10", "starting_structure": "a calculated one from the Alexandria database"}, "ground_state": {"method": "r²SCAN+rVV10", "program": "dft", "energy_above_hull_meV_per_atom": 40, "magnetic_order": "none"}, "notes_on_the_results": {"notes": ["Its lines under 50 cm⁻¹ aren't counted among the strongest, in the shares or in the efficiencies. They lie close to the laser's own line, and their areas go nearly as the inverse square of an unsure frequency. As calculated, and in percent of the strongest line above 50 cm⁻¹, those areas are 98 at 29 and under 1 at 39 cm⁻¹.", "The line at 87 cm⁻¹ is 74% as strong as the strongest, so the calculation's error could make them change places.", "In the vibration at 93 cm⁻¹, with the largest move of an atom taken as 0.1 Å, the first-order changes of length include −0.09 to +0.10 Å for Sb–Te (2.98 to 3.18 Å long, and changing most at 3.18) and −0.06 to +0.01 Å for Bi–Te (3.01 to 3.33 Å long, and changing most at 3.25).", "For the three strongest lines above 50 cm⁻¹, the sites with at least 15% of the kinetic energy are: Te3 (43%) and Te1 (24%) in the Ag line at 93 cm⁻¹; Te2 (45%), Bi (22%) and Te1 (18%) in the Ag line at 87 cm⁻¹; Te3 (41%), Sb (24%) and Te2 (15%) in the Bg line at 69 cm⁻¹. An element's sites are numbered in the structure's order.", "With a least direct gap of only 0.76 eV in r²SCAN+rVV10, the Raman strengths are rough, and in our test a gap of 1.2 eV gave ZnO the wrong strongest line. They grow fast as a gap narrows, so any error in the gap shows in them, and a laser of 2.33 eV that is near the real gap, or above it, gives other strengths, by resonance.", "A separate calculation of its harmonic spectrum, by frozen waves, found no imaginary mode at its own wavevectors.", "The remaining notes are on the crystal's structure and ground state.", "Another structure of this formula, one from the Materials Project in space group R3m, lies 34 meV per atom below the crystal."]}, "run_times": {"this_property": ["r²SCAN+rVV10 finite-difference Γ-point phonons with their ground state (10 atoms, 120 k-points): 2.7 min on 16 vCPUs (AMD EPYC).", "r²SCAN DFPT permittivity and Born charges with their ground state (10 atoms, 120 k-points, further k-points of its own for the field's response): 2.1 min on 16 vCPUs (AMD EPYC).", "r²SCAN DFPT Raman tensors and χ⁽²⁾ with their ground state (10 atoms, 36 k-points, 330-point k-mesh for the density and further k-points of its own for the field's response): 51 min on 16 vCPUs (Intel Xeon).", "Together these used 15 vCPU-hours."]}}